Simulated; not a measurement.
{"formula": "SrFe2(PO4)2", "space_group": "P2_1/c", "property": "electric field gradients and quadrupole couplings", "method": {"name": "r²SCAN+U (U = 2.5 eV on Fe)", "program": "dft", "known_error": "In our tests on 74 crystals, none a known magnet or with a U, 83 quadrupole couplings lay typically 10% from the measured ones, but small ones can be far off, and in four salts with nearly degenerate d orbitals Fe's Mössbauer splittings were mostly 1.6 to 3 times too large."}, "notes": ["The gradients are for atoms at rest. Vzz is the tensor's principal value of largest size. A coupling is the size of eQVzz/h, for the isotope's tabulated quadrupole moment Q (Stone, IAEA, INDC(NDS)-0833, 2021). A site's number counts its element's sites in the structure's order.", "The gradients are those of the magnetic state, whose order, uneven filling of the orbitals or slight distortion can give a site a gradient or an asymmetry that the structure's symmetry forbids. Where it makes a site's atoms differ, the largest is given. An NQR line leaves out the hyperfine field of that order, which would split it.", "The remaining notes are on the crystal's structure and ground state.", "In our tests on oxides, the gap in r²SCAN with a U missed measured ones by 0.5 eV on average, and was about as often too wide as too narrow.", "r²SCAN+U can choose the wrong magnetic order, or give one to a crystal that really has none."], "caution": "Some of these results are doubtful; see the notes after them.", "structure": {"cell": {"a": 9.387, "b": 6.874, "c": 10.552, "beta": 109.57}, "sites": [["Sr", "4e", 0.1963, 0.1207, 0.4836], ["Fe", "4e", 0.2145, 0.6061, 0.665], ["Fe", "4e", 0.4187, 0.651, 0.3826], ["P", "4e", 0.0758, 0.6463, 0.3782], ["P", "4e", 0.4648, 0.1709, 0.3295], ["O", "4e", 0.0503, 0.684, 0.9623], ["O", "4e", 0.0722, 0.0826, 0.2274], ["O", "4e", 0.1532, 0.0159, 0.9797], ["O", "4e", 0.1919, 0.6956, 0.3059], ["O", "4e", 0.3634, 0.6536, 0.1412], ["O", "4e", 0.3904, 0.5131, 0.8621], ["O", "4e", 0.3935, 0.2062, 0.1768], ["O", "4e", 0.4347, 0.1584, 0.9142]], "relaxed_in": "r²SCAN+U (U = 2.5 eV on Fe)", "starting_structure": "a calculated one from the Materials Project"}, "values": {"sites": {"Sr": {"Vzz_1e21_V_per_m2": -5.97, "asymmetry": 0.73, "isotope": "87Sr", "quadrupole_coupling_size_MHz": 44.0, "highest_NQR_line_MHz": 7.01}, "Fe1": {"Vzz_1e21_V_per_m2": 13.3, "asymmetry": 0.82}, "Fe2": {"Vzz_1e21_V_per_m2": 15.8, "asymmetry": 0.08}, "P1": {"Vzz_1e21_V_per_m2": 2.16, "asymmetry": 0.62}, "P2": {"Vzz_1e21_V_per_m2": -1.2, "asymmetry": 0.53}, "O1": {"Vzz_1e21_V_per_m2": 8.13, "asymmetry": 0.12, "Vzz_axis": "towards a neighbouring P", "isotope": "17O", "quadrupole_coupling_size_MHz": 5.03, "highest_NQR_line_MHz": 1.51}, "O2": {"Vzz_1e21_V_per_m2": 8.25, "asymmetry": 0.53, "Vzz_axis": "towards a neighbouring P", "isotope": "17O", "quadrupole_coupling_size_MHz": 5.11, "highest_NQR_line_MHz": 1.46}, "O3": {"Vzz_1e21_V_per_m2": 7.94, "asymmetry": 0.54, "Vzz_axis": "towards a neighbouring P", "isotope": "17O", "quadrupole_coupling_size_MHz": 4.91, "highest_NQR_line_MHz": 1.4}, "O4": {"Vzz_1e21_V_per_m2": 9.19, "asymmetry": 0.5, "Vzz_axis": "towards a neighbouring P", "isotope": "17O", "quadrupole_coupling_size_MHz": 5.69, "highest_NQR_line_MHz": 1.63}, "O5": {"Vzz_1e21_V_per_m2": 7.82, "asymmetry": 0.17, "Vzz_axis": "towards a neighbouring P", "isotope": "17O", "quadrupole_coupling_size_MHz": 4.84, "highest_NQR_line_MHz": 1.44}, "O6": {"Vzz_1e21_V_per_m2": 8.65, "asymmetry": 0.1, "Vzz_axis": "towards a neighbouring P", "isotope": "17O", "quadrupole_coupling_size_MHz": 5.35, "highest_NQR_line_MHz": 1.6}, "O7": {"Vzz_1e21_V_per_m2": 7.58, "asymmetry": 0.5, "Vzz_axis": "towards a neighbouring P", "isotope": "17O", "quadrupole_coupling_size_MHz": 4.69, "highest_NQR_line_MHz": 1.35}, "O8": {"Vzz_1e21_V_per_m2": 8.21, "asymmetry": 0.45, "Vzz_axis": "towards a neighbouring P", "isotope": "17O", "quadrupole_coupling_size_MHz": 5.08, "highest_NQR_line_MHz": 1.47}}}, "ground_state": {"method": "r²SCAN+U", "program": "dft", "energy_above_hull_meV_per_atom": 0, "magnetic_order": "antiferromagnetic"}, "notes_on_the_results": {"notes": ["By Löwdin's projections, O2's p orbital along the axis of Vzz holds 1.57 electrons, and the two across it 1.78 each on average; O4's p orbital along the axis of Vzz holds 1.58 electrons, and the two across it 1.81 each on average; O6's p orbital along the axis of Vzz holds 1.57 electrons, and the two across it 1.79 each on average. These counts move charge from anions to cations, so they compare only between sites with like neighbours, and to about 0.03 electron. In our tests such counts followed large changes of a gradient, but not always those of about 10%.", "Where the asymmetry is near 1, Vzz's sign and axis say little.", "The remaining notes are on the crystal's structure and ground state.", "The electrons with a U may settle in several states, and this is the lowest that a search found in this cell."]}, "run_times": {"this_property": ["r²SCAN+U single point with electric field gradients (52 atoms, 72 k-points, spin-polarised): 3.2 min on 16 vCPUs (AMD EPYC).", "r²SCAN+U single point (52 atoms, 72 k-points, spin-polarised): 3.7 min on 16 vCPUs (AMD EPYC).", "Together these used 1.8 vCPU-hours."]}}